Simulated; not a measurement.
{"formula": "GaN", "crystal": "GaN", "space_group": "P6_3mc", "property": "how much a point defect lowers the lattice thermal conductivity", "of": {"defect": "Bi on Ga's site", "site": "2b (0.3333, 0.6667, 0)", "charge": 2, "unpaired_electrons": 0, "guest's_distance_from_that_site_in_r²SCAN_Å": 0.02, "masses_amu": {"Bi": 209.0, "Ga": 69.7}, "1e20_per_cm3_as_percent_of_the_atoms": 0.11}, "series": ["Defects on Ga's site in GaN, at a charge of +2, as scatterers of heat", "Bi on Ga's site in GaN, at each charge, as a scatterer of heat", "Bi on Ga's site in different crystals, at a charge of +2, as a scatterer of heat"], "method": {"programs": "VASP 6.6.1 for the forces, phono3py 4.13 for three-phonon scattering and the Boltzmann equation, FourPhonon 1.3 for four-phonon scattering, and our own scripts for the sum over the three lowest branches, isotope scattering (by Tamura's formula), relaxations, force constants and T-matrix", "steps": ["The defect's spin and starting structure were taken from a separate search of ours in VASP, among several structures. By that search's energies in r²SCAN, set against HSE06's band edges, this is its stable charge for Fermi levels from 0 to 1.22 eV above the valence-band top, in a gap of 3.21 eV.", "It was relaxed in r²SCAN in supercells of 72 and 192 sites, and from r²SCAN's structure in HSE06 and in PBEsol in 72, each at that method's own lattice constants, in a uniform background charge. Since one k-point can distort a defect in the small supercell, r²SCAN relaxed it there with 3 symmetric ones, and the force that one alone then leaves was taken out of the other two methods' relaxations. Its distances and stretching constants are given for the large supercell in r²SCAN, and for the small one in the other two.", "In each of those, force constants were calculated for the guest and its first neighbours, and for any far-moved or spin-bearing atoms and their neighbours, by moves of ±0.02 Å, with symmetry used for equivalent atoms. In r²SCAN's small supercell that was done for the nearest 18 atoms, out to about the second neighbours, and every method takes the outer ones' part from there. HSE06 and PBEsol take the change from the small supercell to the large one from r²SCAN. Further out, to about 9 Å, the change in the force constants comes from the defect's strain and the pure crystal's third-order constants.", "Each phonon's rate of scattering is the T-matrix's, which holds to all orders for one defect in an endless crystal (after Mingo and others, 2010). It's averaged over the defect's orientations, multiplied by the concentration, and added to the phonon's other rates. A rate that is given for a frequency is a weighted mean over the phonons within about 12% of it, each scaled to it as the fourth power (or within about 20% and as the square, for the pure crystal's). So near a sharp resonance it can be far from the rate at that very frequency. Mass and bonds interfere, so their separate parts don't add up to the whole. A resonance here is a frequency at which one scattering channel's phase shift rises through an odd multiple of π/2, where that channel scatters as strongly as it can. It may be sharp or very broad, and is counted only if the shift goes on by at least 0.1π before it falls back. The shifts are found with the crystal's spectrum smoothed over about 0.2% of its highest frequency, so a resonance that needs a sharper feature of that spectrum, such as a flat band's edge, isn't counted. In 200 tests on coarser grids of frequencies and wavevectors, 96% gave the same result within 3%. In the others the lowest resonance moved by up to 60%, or was found on only one grid.", "The pure crystal was relaxed in each method, at 0 K and with no thermal expansion. HSE06's was relaxed in r²SCAN with the hybrid's change in the forces and stress added, as found in a supercell of 72 atoms.", "Its harmonic force constants come from moving each atom by ±0.02 Å, in r²SCAN in a supercell of 192 atoms. HSE06's and PBEsol's are those, plus the method's own difference from r²SCAN in 72 atoms. Each supercell has one k-point, away from Γ, and a cutoff of 420 eV. The dipoles' long-range part has VASP's Born charges in PBEsol, and the electronic permittivity in r²SCAN from our DFT code. It's multiplied by 1.05 in HSE06 and 0.91 in PBEsol, as fitted to their distant force constants.", "Its third- and fourth-order constants were fitted to the forces in small, randomly shaken supercells, in r²SCAN and in PBEsol. HSE06 has no fit of its own. It takes r²SCAN's, with the third order multiplied by 0.99, the ratio of the two methods' cubic forces in one shaken supercell.", "The conductivity is the lattice's alone, with three-phonon, four-phonon and natural isotope scattering, and is a mean over directions unless one is named. Relaxation times were summed over a mesh of 10,935 wavevectors, except in the three lowest branches, which our own script summed over 6,000 distinct ones that crowd towards Γ. There the three- and four-phonon rates are interpolated, with the three-phonon ones near Γ calculated on meshes two and four times as fine. For longer waves than were calculated, both are taken to fall as the square of the frequency. What the full solution of the Boltzmann equation adds to the relaxation times' result was taken from a mesh of 2,025 wavevectors, and the tunnelling between branches was added."], "known_error": "This method missed our pass mark against measurements at 300 K. For 11 impurities that give few free carriers, r²SCAN's added thermal resistivity is typically off by a factor of 1.6, either way, where the mark was 1.5. The worst three are off by 2.5 to 3, and the conductivity itself typically by 22%. Of 21 pairs of their samples that differ clearly, 15 are in the right order. A twelfth impurity gave no result. It's much worse for dopants that give free carriers. For five in Si, 3C-SiC and GaN, the measured added resistivity is typically four times r²SCAN's, and can be far more, probably because the carriers' own scattering is left out. So these values aren't those of a crystal with that many free carriers. The change in the force constants is cut off beyond the nearest atoms, in every method alike. Against r²SCAN's own forces for a frozen sound wave, on ten dopants, that put the bonds' part of the scattering off by about 10% in the middle of the acoustic band, and by a typical factor of 1.5 (2.7 at worst) at the lowest frequencies tested, either way. Against published calculations of 12 defects, r²SCAN's added resistivity is within 40% for nine. For three shallow dopants it's about two to four times smaller than theirs, which we haven't explained."}, "results": {"r²SCAN": {"mean_conductivity_at_300_K_without_free_carriers_W_per_m_K": {"pure": 236, "1e17 per cm³": 235, "1e18 per cm³": 227, "1e19 per cm³": 183, "1e20 per cm³": 87.4, "1e21 per cm³": 27.3}, "defects_per_cm3_that_lower_it_by": {"a tenth": 3.1e+18, "half": 4.9e+19}, "with_1e20_defects_per_cm3": {"fall_at_300_K_percent": 63, "added_thermal_resistivity_at_300_K_m_K_per_kW": 7.2, "conductivity_at_300_K_with_part_of_the_scattering_W_per_m_K": {"the change of mass alone": 102, "the change of the bonds alone": 162}, "other_conductivities_W_per_m_K": {"across c, at 300 K": {"pure": 234, "with_defects": 86.9}, "along c, at 300 K": {"pure": 241, "with_defects": 88.6}, "at 200 K": {"pure": 388, "with_defects": 115}, "at 400 K": {"pure": 169, "with_defects": 72.4}, "at 600 K": {"pure": 106, "with_defects": 54.9}, "with boundaries that limit free paths to 20 nm, at 300 K": {"pure": 21.3, "with_defects": 15.6}, "with boundaries that limit free paths to 100 nm, at 300 K": {"pure": 61.5, "with_defects": 31.9}, "with boundaries that limit free paths to 1000 nm, at 300 K": {"pure": 147, "with_defects": 52.8}}, "below_which_half_of_the_heat_is_carried_by_relaxation_times_at_300_K": {"frequency_THz": {"pure": 3.5}, "free_path_nm": {"pure": 350}}, "mean_scattering_rates_of_phonons_at_300_K_per_ns": {"1 THz": {"by_the_defects": 0.26, "by_their_mass_alone": 0.21, "by_their_bonds_alone": 0.023, "in_the_pure_crystal": 1.3}, "1.5 THz": {"by_the_defects": 1.9, "by_their_mass_alone": 1.4, "by_their_bonds_alone": 0.14, "in_the_pure_crystal": 2.2}, "2 THz": {"by_the_defects": 10, "by_their_mass_alone": 6.7, "by_their_bonds_alone": 0.5, "in_the_pure_crystal": 3.9}, "3 THz": {"by_the_defects": 230, "by_their_mass_alone": 140, "by_their_bonds_alone": 3.6, "in_the_pure_crystal": 12}, "4 THz": {"by_the_defects": 62, "by_their_mass_alone": 69, "by_their_bonds_alone": 37, "in_the_pure_crystal": 30}, "6 THz": {"by_the_defects": 53, "by_their_mass_alone": 34, "by_their_bonds_alone": 34, "in_the_pure_crystal": 27}}}, "lowest_resonance": {"frequency_THz": 2.9}, "the_guest's_neighbours": [{"to": "3 N", "distance_Å": 2.11, "stretching_constant_eV_per_Å2": 13.5}, {"to": "1 N", "distance_Å": 2.12, "stretching_constant_eV_per_Å2": 12.5}], "Ga's_neighbours_in_the_pure_crystal": [{"to": "4 N", "distance_Å": 1.95, "stretching_constant_eV_per_Å2": 8.2}], "principal_stiffnesses_against_moving_that_atom_alone_eV_per_Å2": {"Bi": [26.1, 28.3, 28.3], "Ga in the pure crystal": [18.7, 19.2, 19.2]}}, "HSE06": {"mean_conductivity_at_300_K_without_free_carriers_W_per_m_K": {"pure": 234, "1e17 per cm³": 234, "1e18 per cm³": 226, "1e19 per cm³": 183, "1e20 per cm³": 90.0, "1e21 per cm³": 29.0}, "defects_per_cm3_that_lower_it_by": {"a tenth": 3.3e+18, "half": 5.2e+19}, "with_1e20_defects_per_cm3": {"fall_at_300_K_percent": 62, "added_thermal_resistivity_at_300_K_m_K_per_kW": 6.8, "conductivity_at_300_K_with_part_of_the_scattering_W_per_m_K": {"the change of mass alone": 104, "the change of the bonds alone": 166}, "other_conductivities_W_per_m_K": {"across c, at 300 K": {"pure": 235, "with_defects": 90.0}, "along c, at 300 K": {"pure": 234, "with_defects": 90.1}, "at 200 K": {"pure": 390, "with_defects": 120}, "at 400 K": {"pure": 167, "with_defects": 73.8}, "at 600 K": {"pure": 104, "with_defects": 55.4}, "with boundaries that limit free paths to 20 nm, at 300 K": {"pure": 21.5, "with_defects": 15.7}, "with boundaries that limit free paths to 100 nm, at 300 K": {"pure": 60.9, "with_defects": 31.8}, "with boundaries that limit free paths to 1000 nm, at 300 K": {"pure": 144, "with_defects": 52.7}}, "below_which_half_of_the_heat_is_carried_by_relaxation_times_at_300_K": {"frequency_THz": {"pure": 3.4}, "free_path_nm": {"pure": 370}}, "mean_scattering_rates_of_phonons_at_300_K_per_ns": {"1 THz": {"by_the_defects": 0.24, "by_their_mass_alone": 0.2, "by_their_bonds_alone": 0.02, "in_the_pure_crystal": 1.2}, "1.5 THz": {"by_the_defects": 1.7, "by_their_mass_alone": 1.3, "by_their_bonds_alone": 0.11, "in_the_pure_crystal": 2.1}, "2 THz": {"by_the_defects": 8.8, "by_their_mass_alone": 6.3, "by_their_bonds_alone": 0.41, "in_the_pure_crystal": 3.9}, "3 THz": {"by_the_defects": 210, "by_their_mass_alone": 130, "by_their_bonds_alone": 2.8, "in_the_pure_crystal": 12}, "4 THz": {"by_the_defects": 69, "by_their_mass_alone": 77, "by_their_bonds_alone": 27, "in_the_pure_crystal": 30}, "6 THz": {"by_the_defects": 54, "by_their_mass_alone": 35, "by_their_bonds_alone": 37, "in_the_pure_crystal": 29}}}, "lowest_resonance": {"frequency_THz": 3.0}, "the_guest's_neighbours": [{"to": "3 N", "distance_Å": 2.08, "stretching_constant_eV_per_Å2": 14.5}, {"to": "1 N", "distance_Å": 2.1, "stretching_constant_eV_per_Å2": 13.3}], "Ga's_neighbours_in_the_pure_crystal": [{"to": "3 N", "distance_Å": 1.94, "stretching_constant_eV_per_Å2": 8.1}, {"to": "1 N", "distance_Å": 1.95, "stretching_constant_eV_per_Å2": 7.6}], "principal_stiffnesses_against_moving_that_atom_alone_eV_per_Å2": {"Bi": [27.5, 29.9, 29.9], "Ga in the pure crystal": [18.4, 19.4, 19.4]}}, "PBEsol": {"mean_conductivity_at_300_K_without_free_carriers_W_per_m_K": {"pure": 221, "1e17 per cm³": 220, "1e18 per cm³": 213, "1e19 per cm³": 173, "1e20 per cm³": 84.7, "1e21 per cm³": 26.7}, "defects_per_cm3_that_lower_it_by": {"a tenth": 3.3e+18, "half": 5.3e+19}, "with_1e20_defects_per_cm3": {"fall_at_300_K_percent": 62, "added_thermal_resistivity_at_300_K_m_K_per_kW": 7.3, "conductivity_at_300_K_with_part_of_the_scattering_W_per_m_K": {"the change of mass alone": 98.2, "the change of the bonds alone": 153}, "other_conductivities_W_per_m_K": {"across c, at 300 K": {"pure": 220, "with_defects": 84.2}, "along c, at 300 K": {"pure": 223, "with_defects": 85.7}, "at 200 K": {"pure": 367, "with_defects": 112}, "at 400 K": {"pure": 157, "with_defects": 69.8}, "at 600 K": {"pure": 97.0, "with_defects": 52.3}, "with boundaries that limit free paths to 20 nm, at 300 K": {"pure": 20.6, "with_defects": 15.2}, "with boundaries that limit free paths to 100 nm, at 300 K": {"pure": 58.6, "with_defects": 31.0}, "with boundaries that limit free paths to 1000 nm, at 300 K": {"pure": 138, "with_defects": 51.4}}, "below_which_half_of_the_heat_is_carried_by_relaxation_times_at_300_K": {"frequency_THz": {"pure": 3.4}, "free_path_nm": {"pure": 350}}, "mean_scattering_rates_of_phonons_at_300_K_per_ns": {"1 THz": {"by_the_defects": 0.29, "by_their_mass_alone": 0.23, "by_their_bonds_alone": 0.026, "in_the_pure_crystal": 1.3}, "1.5 THz": {"by_the_defects": 2.1, "by_their_mass_alone": 1.5, "by_their_bonds_alone": 0.16, "in_the_pure_crystal": 2.4}, "2 THz": {"by_the_defects": 13, "by_their_mass_alone": 7.7, "by_their_bonds_alone": 0.57, "in_the_pure_crystal": 4.1}, "3 THz": {"by_the_defects": 210, "by_their_mass_alone": 160, "by_their_bonds_alone": 4.3, "in_the_pure_crystal": 13}, "4 THz": {"by_the_defects": 56, "by_their_mass_alone": 56, "by_their_bonds_alone": 46, "in_the_pure_crystal": 33}, "6 THz": {"by_the_defects": 49, "by_their_mass_alone": 33, "by_their_bonds_alone": 31, "in_the_pure_crystal": 29}}}, "lowest_resonance": {"frequency_THz": 2.9}, "the_guest's_neighbours": [{"to": "3 N", "distance_Å": 2.11, "stretching_constant_eV_per_Å2": 13.3}, {"to": "1 N", "distance_Å": 2.12, "stretching_constant_eV_per_Å2": 12.1}], "Ga's_neighbours_in_the_pure_crystal": [{"to": "4 N", "distance_Å": 1.95, "stretching_constant_eV_per_Å2": 7.9}], "principal_stiffnesses_against_moving_that_atom_alone_eV_per_Å2": {"Bi": [25.0, 27.0, 27.0], "Ga in the pure crystal": [17.7, 18.4, 18.4]}}}, "agreement": "At 300 K, 1e20 of these defects per cm³ lower the mean conductivity by 63% in r²SCAN, 62% in HSE06 and 62% in PBEsol. So the methods agree closely on the added resistivity, whose largest value is 1.06 times the smallest. Beside that of the Ga that it replaces, the guest's mean stiffness is 45% higher in r²SCAN, 53% higher in HSE06 and 45% higher in PBEsol. In every method the change of mass alone scatters more than that of the bonds. The lowest resonance is at 2.9 THz in r²SCAN, 3.0 THz in HSE06 and 2.9 THz in PBEsol.", "structure": {"host": {"cell_in_Å": {"r²SCAN": {"a": 3.189, "c": 5.193}, "HSE06": {"a": 3.184, "c": 5.18}, "PBEsol": {"a": 3.181, "c": 5.182}}, "sites_in_r²SCAN": [["Ga", "2b", 0.3333, 0.6667, 0.0], ["N", "2b", 0.3333, 0.6667, 0.3768]], "starting_structure": "a calculated one from the Materials Project"}, "the_guest's_place_in_r²SCAN_as_fractions_of_the_cell": [0.335, 0.668, 0.997], "nearby_atoms_in_r²SCAN_in_Å_from_the_guest_with_x_along_a_and_y_in_the_plane_of_a_and_b": [["Bi", 0.0, 0.0, 0.0], ["N", 1.72, -1.01, -0.68], ["N", -0.01, 2.0, -0.68], ["N", -1.73, -1.0, -0.68], ["N", 0.0, 0.0, 2.12], ["N", 0.0, 0.0, -3.18], ["Ga", 1.63, -0.95, -2.69], ["Ga", -1.66, 2.83, 0.03], ["Ga", -0.01, 1.88, -2.69], ["Ga", 1.62, -2.86, 0.03], ["Ga", 3.28, 0.02, 0.03], ["Ga", 1.65, 2.83, 0.03], ["Ga", -3.28, 0.02, 0.03], ["Ga", -1.64, -0.95, -2.68], ["Ga", -1.62, -2.85, 0.03], ["Ga", 1.66, -0.96, 2.68], ["Ga", -0.01, 1.91, 2.68], ["Ga", -1.67, -0.96, 2.68]]}, "notes": {"on all the methods": ["These values are for this defect alone, spread at random, with no clusters or precipitates. The higher concentrations may be far more than the crystal can dissolve.", "A charged defect comes with free carriers or with other defects that balance its charge, and their own scattering is left out, as is any heat that carriers conduct. For a shallow dopant, the free carriers can scatter more than the dopant does.", "The charge's pull on the ions is included only within the supercell. In 16 tests in r²SCAN, carrying it on to 11 Å by Coulomb's law typically raised the added resistivity by about 10% (from −4 to +21%), so it's probably a little low here, unless other charges screen that pull. The rates at the lowest frequencies typically rose by half, and at most nearly threefold, while some others fell. In 56 more tests it moved the lowest resonance by over 10% in about a tenth, and at most by a factor of two.", "Spin–orbit coupling is left out.", "In r²SCAN, the added resistivity at 1e20 per cm³ changes by 1.7% without the finest mesh of wavevectors, by relaxation times, and by 0.7% if the second neighbours' own force constants come from the strain alone.", "In the small supercell, one k-point leaves a force of up to 0.16 eV/Å in r²SCAN on the structure that was relaxed with several. So the defect feels its periodic images strongly there, and the other methods' differences from r²SCAN are less sure.", "The pure crystal's own force constants and scattering rates were calculated once beforehand, in 599 core-hours, which the runs below leave out.", "VASP prints its BRMIX warning once in a charged cell's first, rough run, since that starts from neutral atoms' density. That one is harmless."]}, "run_times": ["r²SCAN relaxation in VASP, 3 runs (72 to 192 atoms): 544 to 3,889 s each on 32 vCPUs (AMD EPYC, Intel Xeon).", "r²SCAN relaxation in VASP (72 atoms): 260 s on 16 vCPUs (AMD EPYC).", "r²SCAN force constants in VASP, 2 runs (72 atoms): 1,555 to 2,235 s each on 16 vCPUs (AMD EPYC, Intel Xeon).", "the change in the force constants, and the supercell's stability, 4 runs: 1 to 2 s each on 4 vCPUs (AMD EPYC, Intel Xeon).", "r²SCAN force constants in VASP, 3 runs (192 atoms): 1,960 to 4,166 s each on 32 vCPUs (Intel Xeon).", "the T-matrix, and the Boltzmann equation in phono3py, 3 runs: 238 to 366 s each on 16 vCPUs (AMD EPYC, Intel Xeon).", "the scattering's phase shifts, for any resonances, 3 runs: 67 to 74 s each on 16 vCPUs (AMD EPYC, Intel Xeon).", "HSE06 relaxation in VASP (72 atoms): 841 s on 32 vCPUs (AMD EPYC).", "HSE06 force constants in VASP, 3 runs (72 atoms): 1,572 to 2,078 s each on 32 vCPUs (AMD EPYC).", "PBEsol relaxation in VASP (72 atoms): 194 s on 16 vCPUs (AMD EPYC).", "PBEsol force constants in VASP (72 atoms): 1,000 s on 16 vCPUs (AMD EPYC)."]}